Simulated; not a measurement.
{"formula": "RbVS3", "space_group": "Cmc2_1", "property": "Bader charges", "method": {"name": "r²SCAN+rVV10, with Bader's analysis of the density", "program": "our DFT code", "known_error": "In our tests on over 100 crystals, our DFT code's and VASP's mean charges of an element differed by 0.01 e in the median, and by about 0.3 e at most, in perchlorates, where our DFT code's match a calculation with all the electrons."}, "notes": ["Sites are numbered by element in the order of the structure's list, and are given only where an element's atoms differ by 0.05 e or more.", "A Bader charge is not an oxidation state: in a salt it's usually smaller, and in an alloy it also counts how the atoms share the space.", "Our own script averages the atoms' charges, and gives any maximum of the density on a bond between two like atoms of a non-metal or metalloid to those atoms."], "caution": "The crystal's structure or ground state is in some doubt; see the notes after the results.", "structure": {"cell": {"a": 6.931, "b": 12.344, "c": 5.811}, "sites": [["Rb", "4a", 0, 0.178, 0], ["V", "4a", 0, 0.4631, 0.3517], ["S", "4a", 0, 0.3079, 0.4945], ["S", "8b", 0.2285, 0.4491, 0.0397]], "relaxed_in": "r²SCAN+rVV10", "starting_structure": "a calculated one from the Open Quantum Materials Database"}, "values": {"mean_charges_e": {"Rb": 0.84, "V": 1.62, "S": -0.82}, "charges_of_unlike_sites_e": {"S1": -0.78, "S2": -0.84}, "mean_basin_volumes_Å3": {"Rb": 26.6, "V": 8.9, "S": 29.6}}, "ground_state": {"method": "r²SCAN+rVV10", "program": "our DFT code", "energy_above_hull_meV_per_atom": 37, "magnetic_order": "none"}, "notes_on_the_results": {"notes": ["The remaining notes are on the crystal's structure and ground state.", "The crystal's relaxation moved far from the starting structure.", "At its size, the gap in r²SCAN+rVV10 is typically 20 to 40% too narrow, by our tests, and can be under half the real one."]}, "run_times": {"this_property": ["Our DFT code, r²SCAN+rVV10 single point with Bader charges (10 atoms, 160 k-points): 43 s on 4 vCPUs (Intel Xeon)."]}}